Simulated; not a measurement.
{"formula": "ScZrFeSi2", "space_group": "C2/m", "property": "magnetic moments under pressure", "method": {"name": "r²SCAN, from cells of slightly less and more volume with the shape and atoms relaxed, at 0 K", "program": "dft", "known_error": "In our tests of r²SCAN on three strongly magnetic metals, the net moment's fall with pressure was within 12% of the measured one in two of them, but three times too small in YFe₂, and in 29 crystals whose d ln m/d ln V was 1 or more, another meta-GGA found no magnetic order in half, and typically differed by a factor of two in the rest."}, "notes": ["The remaining notes are on the crystal's structure and ground state.", "r²SCAN puts the magnetic metals Cr, Fe and Co too low in energy beside many of their compounds, so one that has been made can seem unstable, most of all where that element is among its competing phases.", "r²SCAN can give a metal moments that are too large, or that the real one lacks, and can choose the wrong order."], "caution": "The crystal's structure or ground state is in some doubt; see the notes after the results.", "structure": {"cell": {"a": 9.917, "b": 3.957, "c": 9.539, "beta": 118.49}, "sites": [["Sc", "4i", 0.1878, 0, 0.1021], ["Zr", "4i", -0.0028, 0, 0.675], ["Fe", "4i", 0.2775, 0, 0.6295], ["Si", "4i", 0.3551, 0, 0.4303], ["Si", "4i", 0.488, 0, 0.1213]], "relaxed_in": "r²SCAN", "starting_structure": "a calculated one from the Open Quantum Materials Database"}, "values": {"log_moment_slope_with_log_volume": 1.75, "hydrostatic_bulk_modulus_GPa": 127}, "ground_state": {"method": "r²SCAN", "program": "dft", "energy_above_hull_meV_per_atom": 23, "magnetic_order": "antiferromagnetic"}, "notes_on_the_results": {"notes": ["With 2% less and more volume (steps of 0.02 in ln V), and the shape and atoms relaxed, in the same magnetic order, the pressure changes by +2.65 and −2.44 GPa, which is a bulk modulus of 127 GPa. Each 1% of volume changes a by 0.36%, b by 0.30% and c by 0.33%, and the angles too.", "The integral of the spin density's size, which is 0.52 μB per atom, changes by −3.62% when squeezed and by +3.39% when stretched, so d ln m/d ln V is 1.75.", "The remaining notes are on the crystal's structure and ground state.", "In its magnetic order, a distortion shifts atoms by up to 0.04 Å, which is averaged out in the structure that is given."]}, "run_times": {"this_property": ["r²SCAN relaxation in a fixed cell, 9 runs (20 atoms, 288 k-points, spin-polarised): from 96 s to 4.4 min (both of those: 4 steps) on 16 vCPUs, summing to 29 min."]}}